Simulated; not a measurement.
{"formula": "Y4Co2Zn3", "space_group": "P2/m", "property": "magnetocrystalline anisotropy and orbital moments", "method": {"name": "r²SCAN with spin–orbit coupling, in the projected form, by second variation, summed by tetrahedra", "program": "dft", "known_error": "On 20 ferromagnetic metals in our tests, given their measured structures and orders, it had the measured easy direction for 16 and the anisotropy constant within a factor of two for 10, but another order can reverse its sign. r²SCAN has no unique form for spins that can tilt. On 60 random magnets with small cells, in the DFT code but with smearing, older PAW data and coarser k-meshes, the spin–orbit part in its multicollinear form, which we trust less, differed from the projected form's by a median of 21%, and had the other sign for 6. In the projected form, second variation came within 10% of self-consistent runs for 56 of the 58 of those that had both."}, "notes": ["The anisotropy is for 0 K, and includes the dipolar energy. We haven't tested the orbital moments against measurements.", "An element's sites are numbered as they come in the structure.", "The remaining notes are on the crystal's structure and ground state.", "r²SCAN puts the magnetic metals Cr, Fe and Co too low in energy beside many of their compounds, so one that has been made can seem unstable, most of all where that element is among its competing phases.", "r²SCAN can give a metal moments that are too large, or that the real one lacks, and can choose the wrong order."], "structure": {"cell": {"a": 7.076, "b": 3.56, "c": 7.682, "beta": 106.11}, "sites": [["Y", "2m", 0.0797, 0, 0.7188], ["Y", "2m", 0.3895, 0, 0.2098], ["Co", "2n", 0.346, 0.5, 0.9018], ["Zn", "1b", 0, 0.5, 0], ["Zn", "2n", 0.3075, 0.5, 0.5218]], "relaxed_in": "r²SCAN", "starting_structure": "a calculated one from the Open Quantum Materials Database"}, "values": {"anisotropy_constant_MJ_per_m3": 0.093, "anisotropy_energy_meV_per_magnetic_atom": 0.054, "easy_axis": "[−0.43 0 1]", "direction_is_clear_of_the_k_point_error": true, "spin_magnetisation_T": 0.09, "orbital_moments_μB": {"spins along [−0.43 0 1]": {"Y1": -0.008, "Y2": -0.006, "Co": 0.061}, "spins along [1 0 0.56]": {"Y1": -0.002, "Y2": -0.007, "Co": 0.062}}}, "ground_state": {"method": "r²SCAN", "program": "dft", "energy_above_hull_meV_per_atom": 59, "magnetic_order": "ferromagnetic"}, "notes_on_the_results": {"notes": ["Spin–orbit coupling is added to the collinear state by second variation. In r²SCAN the spin moments within atomic spheres are Y1 −0.07, Y2 −0.12, Co 1.26 μB.", "The easiest direction is [−0.43 0 1]. Spins along [1 0 0.56] cost 0.054 meV per magnetic atom more, and along b, the hardest, 0.055. The barrier between the first two is K = 0.093 MJ/m³, to within about 0.008 from the k-points and how they are summed.", "In meV per magnetic atom, the energy along [1 0 0.56] less that along [−0.43 0 1] is made of +0.057 from spin–orbit coupling in second variation with smearing, +0.007 from removing the smearing and −0.010 from the dipolar fields between the atoms (without a sample's shape). Half the change in each element's spin–orbit energy is Y +0.027, Co +0.032, Zn −0.002. That splits what two elements cause together equally between them, and would add up to the first part if second order were exact.", "Orbital moments are means over a site's atoms, projected on orthogonalised (Löwdin) atomic orbitals, in second variation, and positive where parallel to the atom's spin.", "The anisotropy field 2|K|/M would be 2.62 T and the hardness 3.84, but no field, magnetic hardness or energy product is given as a value where μ₀M is under 0.2 T.", "The dipolar part is summed over the spin density of the run without spin–orbit coupling. It leaves out each atom's field on itself, taking an atom to be all the points that lie nearest to it. With touching spheres as the atoms, it would be −0.011 meV per magnetic atom, in place of −0.010.", "In its projected form, r²SCAN sees the spin density only along the direction that is being tested, so a tilt of the spins away from that direction has no exchange field.", "The finest k-mesh has 2,016 points. The directions' energies are summed on it by tetrahedra, which have no smearing but converge more slowly with the k-mesh. The density, the spin and orbital moments and the elements' shares have a Gaussian smearing of 0.1 eV. The PAW data and the cutoff, of 561 eV, are the defaults of the DFT code."]}, "run_times": {"this_property": ["r²SCAN single point (9 atoms, 252 k-points, spin-polarised): 34 s on 8 vCPUs (Intel Xeon).", "NumPy and SciPy, dipolar sum over the spin density: 5 s on 8 vCPUs (Intel Xeon).", "r²SCAN single point with force-theorem magnetic anisotropy, continued from the converged state (9 atoms, 252 k-points, 2,016-point k-mesh for the non-self-consistent bands, spin-polarised): 4.5 min on 8 vCPUs (Intel Xeon).", "Together these used 41 vCPU-minutes."]}}